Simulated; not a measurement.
{"material": "amorphous SiO₂/largely crystalline HfO₂ with an oxide layer of 75% Sn and 25% Li", "family": "dipole layers between amorphous silica and largely crystalline hafnia", "design": {"dopant": "Sn", "codopant": "Li", "share": 25}, "added_cations_1e14_per_cm2": {"Li": 1.81, "Sn": 5.44}, "method": "Learned potentials made this structure. NEP89 quenched the two films, and PET-MAD relaxed them, and then, with every mass set to 25 u, melted the middle of the stack at 5000 K, held it at 3200 K for 4.5 ps, cooled it to 1400 K in 9 ps and then to 100 K, and relaxed it. r²SCAN at 500 eV (PAW, Γ point, dipole correction) then relaxed it for up to 12 steps, towards 0.12 eV/Å. Atoms tagged 0 stayed where the potentials put them, and those tagged 2 moved as one body. The undoped stacks' and crystalline oxides' values were calculated beforehand in the DFT code, with the same PAW files. A threshold shift is the vacuum step of a blank, which is the same stack with a layer of HfO₂, less this stack's.", "check_against_measurements": "This method missed its check: for six elements, differences between mean shifts were 0.32 V off, where 0.25 was allowed and predicting no change gives 0.44. That supports a large change's direction, and not its size. The other quantities are unchecked. No measured shift was compared for Li. No measured shift was compared for Sn.", "limits": "There is no silicon channel, gate metal or fixed charge, and the layer was put at the interface by hand. The potentials have no explicit long-range electrostatics. PET-MAD's energies favour large dipoles more than r²SCAN's do, so it probably exaggerates differences between layers. The slab's free faces can set its gap. The melt's height is fixed by an assumed volume for each oxide, which the added thickness mostly repeats.", "note": "This is one small glass. Its step scatters from glass to glass by 0.6 to 1.2 V, depending on the layer, so only the mean of many is a prediction. A state's shares are as the DFT code divides it among the atoms, and another division would give other shares.", "zero_of_the_shifts": "The blank only adds HfO₂ to HfO₂, which should shift nothing, yet its vacuum step lies 0.26 ± 0.05 V from that of the stack with no layer, for an unknown cause. So the zero of these shifts is unsure by about that much, and those from the blank were mostly more negative than the measured ones.", "threshold_shift_of_all_cells_V": {"mean": -0.307, "standard_error": 0.076, "cells": 122, "mean_from_the_stack_with_no_layer": -0.059}, "r2SCAN": {"vacuum_step_hafnia_less_silica_eV": -0.011, "slab_gap_eV": 1.344, "highest_filled_state_shares": {"O": 0.96, "Si": 0.0, "Hf": 0.04, "Sn": 0.0, "Li": 0.0}, "lowest_empty_state_shares": {"O": 0.57, "Si": 0.03, "Hf": 0.04, "Sn": 0.36, "Li": 0.0}, "threshold_shift_V": -0.995, "largest_force_left_eV_per_angstrom": 0.385, "dopants": {"Li": {"effective_coordination_number": 2.93, "oxygen_bond_angstrom": 2.03, "share_of_its_oxygens_on_Si": 0.17, "share_of_its_oxygens_on_Hf": 1.0}, "Sn": {"effective_coordination_number": 4.91, "oxygen_bond_angstrom": 2.024, "share_of_its_oxygens_on_Si": 0.29, "share_of_its_oxygens_on_Hf": 0.71}}, "Si_O_Si_bridges": 42, "oxygens_on_one_Si": 12, "O_O_bonds": 0}, "structure_from_the_learned_potentials": {"cell_angstrom": [10.5, 10.5, 29.0], "elements": "O Si O Si O O O O O O Si O Si O O O O Si O Si O O O Si O O Si O O O O Si Si Si O O Si O Si O O O O O O O Si Si Si O Si O Si Si O Si O O O O Si O Si Si O O O O O O Si O O Hf O O Hf Hf Hf Hf O Hf O O Hf O Hf Hf Hf Hf O Hf O O O Hf O O Hf Hf O O O O O O O O O O O Hf Hf O O O O O Hf O Hf Hf O Hf Hf O O O Hf O O O O O O O Hf O O O O O O O Sn Li Sn O O O O Sn O Li O Sn O O O Sn O O Sn O O", "tags": "011100111010010010100100011001100000111000110001110100000111101111111011211212222112122221111221122112222122121211212221211211122221121111121211111111111111111111111", "positions_angstrom": [[3.092, 1.121, 7.607], [1.404, 9.029, 10.548], [5.405, 5.979, 9.632], [6.564, 9.057, 11.037], [2.183, 6.984, 5.816], [3.866, 6.94, 7.856], [1.746, 2.099, 9.738], [9.402, 8.731, 9.164], [10.254, 1.68, 16.259], [9.058, 6.115, 8.525], [2.077, 6.392, 16.954], [5.565, 9.463, 7.448], [1.804, 0.98, 8.572], [9.68, 5.099, 12.497], [3.583, 2.873, 5.793], [0.832, 9.074, 6.454], [8.941, 0.906, 9.804], [8.568, 6.41, 7.014], [1.891, 9.959, 9.277], [7.041, 9.083, 8.01], [3.903, 4.361, 8.09], [7.555, 2.609, 15.555], [1.005, 6.893, 8.127], [4.42, 4.039, 6.576], [9.868, 6.897, 6.125], [8.098, 9.482, 11.477], [5.602, 1.415, 11.062], [9.535, 0.22, 5.446], [8.294, 2.97, 8.075], [2.113, 1.186, 12.216], [5.538, 10.288, 11.066], [8.001, 0.454, 5.979], [0.483, 0.132, 6.181], [3.167, 1.306, 6.002], [6.786, 10.088, 5.241], [8.024, 4.979, 6.392], [3.05, 5.23, 11.704], [5.953, 7.717, 11.67], [8.281, 4.46, 11.953], [7.524, 7.674, 7.256], [7.779, 2.079, 5.8], [0.487, 0.898, 7.628], [6.808, 8.701, 9.504], [2.593, 9.837, 14.143], [7.997, 10.326, 7.508], [5.934, 3.531, 6.782], [3.774, 6.914, 6.212], [8.143, 2.331, 9.609], [2.62, 2.23, 11.118], [2.649, 8.745, 11.49], [7.532, 3.424, 6.724], [4.948, 3.601, 19.008], [3.947, 5.738, 8.963], [5.308, 9.598, 5.852], [4.627, 8.132, 5.5], [0.841, 7.464, 6.603], [4.285, 0.281, 5.434], [6.577, 1.98, 9.886], [4.141, 1.956, 10.675], [0.634, 7.525, 10.427], [9.252, 9.912, 10.366], [4.343, 5.45, 5.748], [10.205, 7.24, 9.123], [5.85, 6.161, 11.18], [8.628, 3.365, 10.769], [2.546, 3.698, 11.787], [6.064, 1.771, 12.546], [2.86, 5.702, 10.148], [4.368, 7.765, 13.932], [1.712, 0.873, 5.369], [1.718, 0.622, 13.691], [7.348, 5.601, 11.258], [3.819, 3.165, 21.752], [4.558, 7.471, 15.837], [0.746, 9.745, 19.091], [9.02, 8.411, 23.707], [2.884, 3.429, 15.458], [10.316, 3.16, 23.335], [2.405, 8.412, 22.234], [5.068, 3.16, 23.337], [6.54, 10.16, 21.945], [10.103, 8.699, 17.958], [8.432, 10.072, 18.018], [9.069, 6.66, 21.749], [6.883, 10.314, 19.341], [9.019, 1.413, 23.707], [10.316, 6.66, 23.335], [10.318, 10.159, 23.336], [7.653, 1.41, 22.231], [4.643, 0.602, 16.971], [4.904, 10.189, 18.91], [2.95, 3.28, 18.954], [9.576, 4.964, 15.831], [9.068, 10.159, 21.75], [3.77, 8.413, 23.71], [8.343, 1.12, 16.556], [7.264, 5.044, 17.775], [3.77, 4.917, 23.711], [2.404, 4.914, 22.235], [3.73, 6.652, 19.657], [2.443, 4.784, 17.095], [0.96, 4.911, 23.757], [3.77, 1.414, 23.71], [9.02, 4.912, 23.708], [1.291, 6.662, 21.946], [4.538, 3.909, 14.572], [9.07, 3.161, 21.749], [6.213, 8.41, 23.755], [0.516, 7.838, 13.545], [6.542, 3.16, 21.946], [3.506, 2.38, 17.13], [5.068, 10.16, 23.336], [0.162, 5.801, 14.018], [8.091, 10.167, 15.03], [6.212, 1.41, 23.758], [0.752, 6.939, 17.65], [1.291, 3.161, 21.948], [1.291, 10.162, 21.947], [7.654, 4.91, 22.232], [5.573, 6.831, 19.159], [2.403, 1.412, 22.235], [7.44, 6.552, 19.38], [2.746, 8.29, 20.121], [7.653, 8.411, 22.232], [2.693, 10.149, 19.323], [2.668, 5.012, 20.021], [5.289, 9.282, 16.138], [3.819, 10.162, 21.751], [5.067, 6.66, 23.335], [6.54, 6.66, 21.944], [3.82, 6.663, 21.751], [1.224, 4.298, 14.776], [7.548, 8.494, 20.093], [0.962, 8.411, 23.759], [0.141, 0.253, 13.729], [2.151, 1.706, 14.814], [6.884, 3.291, 18.882], [7.638, 4.728, 20.174], [3.43, 7.081, 17.638], [0.962, 1.41, 23.759], [0.866, 3.299, 18.593], [6.212, 4.909, 23.757], [6.176, 6.471, 15.661], [7.368, 1.556, 20.123], [7.997, 6.136, 16.235], [1.307, 0.488, 16.346], [2.525, 8.025, 13.332], [2.577, 1.545, 19.987], [5.282, 1.148, 15.074], [2.818, 10.335, 17.377], [2.378, 6.87, 15.419], [6.169, 2.866, 14.207], [0.156, 9.915, 11.14], [9.966, 2.836, 19.947], [7.462, 4.014, 13.242], [6.034, 9.916, 14.145], [4.652, 5.428, 12.023], [0.103, 9.402, 16.248], [6.479, 1.31, 17.708], [10.265, 3.497, 16.998], [8.524, 7.297, 17.818], [8.726, 2.75, 18.068], [9.756, 9.135, 14.484], [2.127, 6.052, 12.752], [9.036, 7.179, 14.8]]}, "structure_after_r2SCAN": {"cell_angstrom": [10.5, 10.5, 29.0], "elements": "O Si O Si O O O O O O Si O Si O O O O Si O Si O O O Si O O Si O O O O Si Si Si O O Si O Si O O O O O O O Si Si Si O Si O Si Si O Si O O O O Si O Si Si O O O O O O Si O O Hf O O Hf Hf Hf Hf O Hf O O Hf O Hf Hf Hf Hf O Hf O O O Hf O O Hf Hf O O O O O O O O O O O Hf Hf O O O O O Hf O Hf Hf O Hf Hf O O O Hf O O O O O O O Hf O O O O O O O Sn Li Sn O O O O Sn O Li O Sn O O O Sn O O Sn O O", "tags": "011100111010010010100100011001100000111000110001110100000111101111111011211212222112122221111221122112222122121211212221211211122221121111121211111111111111111111111", "positions_angstrom": [[3.092, 1.121, 7.607], [1.417, 9.032, 10.59], [5.429, 5.978, 9.594], [6.604, 8.993, 11.029], [2.183, 6.984, 5.816], [3.866, 6.94, 7.856], [1.858, 2.155, 9.694], [9.418, 8.727, 9.176], [10.372, 1.951, 16.299], [9.058, 6.115, 8.525], [2.232, 6.735, 16.794], [5.565, 9.463, 7.448], [1.804, 0.98, 8.572], [9.589, 5.103, 12.577], [3.583, 2.873, 5.793], [0.832, 9.074, 6.454], [8.98, 0.89, 9.79], [8.568, 6.41, 7.014], [1.885, 9.98, 9.323], [7.041, 9.083, 8.01], [3.903, 4.361, 8.09], [7.59, 2.544, 15.319], [1.005, 6.893, 8.127], [4.42, 4.039, 6.576], [9.868, 6.897, 6.125], [8.11, 9.473, 11.488], [5.634, 1.312, 11.206], [9.535, 0.22, 5.446], [8.294, 2.97, 8.075], [1.972, 1.265, 12.135], [5.545, 10.193, 11.148], [8.001, 0.454, 5.979], [0.483, 0.132, 6.181], [3.167, 1.306, 6.002], [6.786, 10.088, 5.241], [8.024, 4.979, 6.392], [3.128, 5.325, 11.742], [6.014, 7.672, 11.708], [8.292, 4.454, 11.836], [7.524, 7.674, 7.256], [7.779, 2.079, 5.8], [0.487, 0.898, 7.628], [6.817, 8.682, 9.5], [2.254, 10.054, 14.21], [7.997, 10.326, 7.508], [5.934, 3.531, 6.782], [3.774, 6.914, 6.212], [8.192, 2.32, 9.614], [2.632, 2.314, 11.129], [2.654, 8.812, 11.578], [7.532, 3.424, 6.724], [5.003, 3.509, 18.855], [3.947, 5.738, 8.963], [5.308, 9.598, 5.852], [4.627, 8.132, 5.5], [0.841, 7.464, 6.603], [4.285, 0.281, 5.434], [6.667, 1.957, 10.134], [4.212, 1.978, 10.909], [0.664, 7.523, 10.432], [9.275, 9.902, 10.369], [4.343, 5.45, 5.748], [10.219, 7.236, 9.125], [5.921, 6.14, 11.123], [8.776, 3.392, 10.685], [2.562, 3.796, 11.79], [6.027, 1.412, 12.819], [2.898, 5.772, 10.18], [4.642, 8.787, 14.098], [1.712, 0.873, 5.369], [1.494, 0.869, 13.634], [7.449, 5.643, 11.115], [3.968, 3.516, 21.762], [4.656, 8.071, 16.115], [0.794, 9.961, 18.904], [9.169, 8.763, 23.717], [2.859, 3.681, 15.42], [10.466, 3.511, 23.345], [2.554, 8.764, 22.244], [5.218, 3.512, 23.347], [6.689, 10.512, 21.955], [10.079, 8.951, 17.824], [8.472, 10.312, 18.014], [9.218, 7.011, 21.759], [6.963, 10.638, 19.418], [9.168, 1.765, 23.717], [10.465, 7.011, 23.345], [10.467, 10.511, 23.346], [7.802, 1.762, 22.241], [4.704, 1.103, 17.221], [4.962, 10.612, 19.048], [2.973, 3.618, 18.951], [9.237, 5.1, 15.692], [9.218, 10.511, 21.76], [3.92, 8.765, 23.72], [8.481, 1.355, 16.598], [7.141, 5.329, 17.798], [3.919, 5.268, 23.721], [2.553, 5.265, 22.245], [3.79, 7.043, 19.699], [2.751, 5.197, 16.971], [1.11, 5.262, 23.767], [3.919, 1.765, 23.72], [9.169, 5.264, 23.718], [1.44, 7.014, 21.956], [4.52, 4.104, 14.489], [9.219, 3.512, 21.759], [6.362, 8.761, 23.765], [0.501, 7.922, 13.65], [6.691, 3.511, 21.956], [3.308, 2.665, 17.066], [5.217, 10.511, 23.346], [-0.114, 5.98, 14.11], [7.822, 10.208, 14.729], [6.361, 1.762, 23.768], [0.744, 7.215, 17.141], [1.44, 3.512, 21.958], [1.44, 10.514, 21.957], [7.804, 5.262, 22.242], [5.601, 7.222, 19.063], [2.552, 1.763, 22.246], [7.448, 6.882, 19.433], [2.788, 8.647, 20.144], [7.802, 8.762, 22.242], [2.677, 10.473, 19.346], [2.826, 5.35, 19.989], [5.533, 9.808, 16.388], [3.968, 10.513, 21.762], [5.216, 7.011, 23.345], [6.689, 7.012, 21.955], [3.969, 7.015, 21.761], [1.056, 4.665, 15.143], [7.634, 8.809, 20.096], [1.111, 8.762, 23.769], [-0.103, 0.523, 13.627], [2.0, 2.072, 14.599], [6.993, 3.551, 18.913], [7.721, 5.052, 20.163], [3.364, 7.563, 17.695], [1.111, 1.761, 23.769], [0.908, 3.846, 18.498], [6.361, 5.261, 23.767], [6.085, 6.915, 15.718], [7.536, 1.879, 20.119], [7.871, 6.401, 16.291], [1.388, 0.677, 16.332], [2.555, 8.225, 13.464], [2.565, 1.894, 19.943], [5.029, 1.472, 15.167], [2.968, 10.57, 17.396], [2.817, 7.327, 15.321], [6.103, 3.006, 14.186], [0.149, 9.881, 11.192], [10.251, 3.443, 20.118], [7.244, 3.886, 12.885], [5.858, 10.351, 14.355], [4.753, 5.408, 11.996], [-0.21, 9.793, 16.103], [6.648, 1.596, 17.727], [10.33, 3.833, 16.863], [8.566, 7.506, 17.839], [8.724, 3.068, 17.87], [9.62, 9.314, 14.303], [2.349, 6.21, 12.855], [8.88, 7.386, 14.747]]}, "run_times": ["melt and quench of 2 cells with the learned potential PET-MAD, 64 runs (165 atoms): 2,043 to 7,352 s each on 4 vCPUs (AMD EPYC, Intel Xeon).", "r²SCAN relaxation, 126 runs (165 atoms): 115 to 735 s each on 16 vCPUs (AMD EPYC, Intel Xeon).", "HSE06 single point, 3 runs (165 atoms): 440 to 572 s each on 16 vCPUs (AMD EPYC)."]}